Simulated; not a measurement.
{"material": "amorphous Zr₅₅Hf₁₉Si₁₆Ti₁₀ oxide", "family": "amorphous high-κ oxides", "design": {"base": "Zr", "second": "Ti", "second_percent": 10, "third": "Hf", "third_percent": 19, "fourth": "Si", "fourth_percent": 16, "nitrogen": 0}, "nominal_atomic_percent": {"Hf": 6.33, "O": 66.67, "Si": 5.33, "Ti": 3.33, "Zr": 18.33}, "method": "One cell of this glass, which learned potentials quenched from the melt and DFT then relaxed. One cell's values scatter about the glass's. Springs kept the hot anions from pairing. So fast a quench leaves more disorder than a real glass has, and the composition may really crystallise or unmix. VASP then calculated the cells in r²SCAN+rVV10 at one k-point, without spin. A cell counts as relaxed if no force is over 0.15 eV/Å. A learned potential proposes how the ions follow a strain or a field, and directions in which it slides are pinned. That can leave one cell's modulus a fifth too high. The moduli are Voigt's averages, an upper bound. Neighbours are counted within 1.32 times the cation's usual distance to its three nearest anions, and their means are over the cations. The mean bond length averages each kind of bond's median. The formation energy is from the elements' crystals and molecules, whose runs had their own cutoff and k-meshes, with no correction. The electrons' responses are plain r²SCAN's. The spectrum is of independent electrons on a finer mesh, with the empty bands raised by HSE06's shift. Tauc's line is fitted where α is 30,000 to 200,000 per cm, and no gap is given where it ends well below the cells' lowest transitions. The index is at 633 nm, from ε∞ in a finite field, with that spectrum's dispersion.", "check_against_measurements": {"summary": "Against measurements on dense films and bulk glasses of oxides and oxynitrides, this method's mean error, and its root-mean-square error in a change, were: density 1% low and 5% (45 cases); Young's modulus 18% low and 21% (29 cases); index 1% high and 3% (34 cases); dielectric constant κ 3% low and 37% (76 cases); Tauc gap 13% low and 23% (31 cases, and 1 with no value). Over amorphous materials of all sorts, they were 1% high and 2% for 50 bond lengths, and 1% high and 13% for 53 coordination numbers. No formation energy or thermal conductivity was compared.", "properties": {"density": {"bar": "met", "least_change_taken_as_resolved": "12%"}, "Young's modulus": {"bar": "missed, with an error in a change of 21% (23% among films), against a bar of 11% and 64% for predicting no change", "least_change_taken_as_resolved": "26%"}, "refractive index": {"bar": "missed, with an error in a change of 4.1% among films, against a bar of 3.5% and 19% for predicting no change", "least_change_taken_as_resolved": "7%"}, "dielectric constant κ": {"bar": "missed, with an error in a change of 37% (45% among films), against a bar of 15% and 90% for predicting no change", "least_change_taken_as_resolved": "57%"}, "Tauc gap": {"bar": "missed, with an error in a change of 23%, against a bar of 9% and 39% for predicting no change", "least_change_taken_as_resolved": "26%"}, "mean bond length": {"bar": "missed, with an error in a change of 2.7% among films, against a bar of 2% and 22% for predicting no change", "least_change_taken_as_resolved": "4%"}, "mean coordination number": {"bar": "missed, with an error in a change of 13% (15% among films), against a bar of 10% and 69% for predicting no change", "least_change_taken_as_resolved": "17%"}}}, "known_limit": "In the comparison with measurements, five of nine films with much La or Zr had a calculated κ of 1.6 to 1.8 times the measured one, though two of LaLuO₃ had a third too little. So a rise in κ that comes from adding either may not be real.", "atoms_in_the_cell": {"Hf": 7, "O": 68, "Si": 5, "Ti": 3, "Zr": 19}, "density_g_per_cm3": 5.84, "youngs_modulus_gpa": 135.701, "mean_coordination": 6.294, "mean_bond_length_angstrom": 2.077, "formation_energy_ev_per_atom": -3.542, "bulk_modulus_gpa": 119.987, "shear_modulus_gpa": 51.735, "failures": [], "structure_from_the_learned_potential": {"cubic_cell_side_angstrom": 10.747, "positions_angstrom": {"Hf": [[8.113, 1.88, 7.785], [1.676, 7.042, 5.731], [5.669, 9.236, 2.378], [0.514, 1.509, 8.458], [7.217, 5.992, 2.392], [10.567, 9.821, 6.591], [6.636, 7.629, 10.332]], "O": [[3.163, 8.465, 6.11], [9.998, 4.651, 3.102], [2.238, 6.744, 10.176], [9.479, 2.555, 9.098], [9.436, 4.703, 0.188], [7.62, 6.366, 6.296], [2.13, 5.632, 7.267], [3.386, 5.955, 2.451], [6.882, 9.42, 0.604], [8.095, 6.611, 9.148], [5.723, 4.539, 5.97], [1.275, 3.528, 9.183], [5.092, 0.117, 9.143], [8.031, 0.218, 9.371], [10.253, 9.214, 2.013], [2.794, 1.668, 4.109], [3.778, 4.391, 0.315], [9.762, 0.91, 7.112], [1.52, 0.555, 6.154], [0.584, 10.257, 8.491], [5.796, 7.265, 1.597], [10.328, 7.413, 10.4], [8.31, 3.565, 6.546], [2.533, 1.242, 1.074], [6.64, 4.298, 1.528], [4.077, 8.259, 3.429], [10.397, 2.16, 4.627], [4.368, 10.24, 1.169], [4.879, 2.091, 0.416], [4.455, 3.752, 8.587], [7.8, 2.184, 0.647], [1.385, 4.057, 4.518], [7.407, 10.731, 7.009], [6.628, 8.75, 8.58], [9.911, 10.374, 4.471], [4.698, 10.589, 3.905], [9.138, 8.953, 8.04], [7.068, 9.315, 3.828], [5.864, 6.457, 3.97], [1.629, 9.507, 0.186], [4.625, 8.189, 10.168], [4.692, 6.723, 7.695], [2.79, 1.404, 9.039], [6.335, 2.071, 6.158], [7.623, 3.923, 4.191], [2.024, 10.297, 3.043], [10.179, 5.593, 8.706], [0.971, 8.888, 5.09], [6.048, 8.734, 5.993], [10.507, 5.686, 6.127], [3.249, 2.861, 6.527], [0.86, 6.818, 3.758], [0.533, 7.861, 7.366], [6.265, 0.661, 2.109], [9.905, 1.313, 2.255], [9.096, 8.337, 5.664], [4.484, 0.1, 6.473], [8.16, 6.74, 0.789], [5.155, 2.721, 3.245], [2.897, 9.165, 8.636], [8.476, 7.004, 3.601], [5.667, 5.804, 10.186], [6.461, 2.337, 8.958], [1.11, 3.675, 1.249], [3.436, 6.073, 5.038], [7.917, 1.271, 4.112], [0.396, 1.364, 10.56], [0.435, 3.135, 6.822]], "Si": [[6.904, 3.557, 5.648], [7.805, 9.792, 8.28], [4.21, 6.677, 3.718], [9.519, 1.046, 3.849], [9.267, 6.193, 10.288]], "Ti": [[7.272, 7.623, 5.086], [0.707, 4.649, 7.847], [1.849, 2.35, 5.44]], "Zr": [[5.702, 3.804, 10.348], [0.761, 10.699, 1.581], [9.211, 6.92, 7.361], [4.075, 1.221, 2.463], [4.568, 1.735, 7.811], [10.116, 8.335, 3.708], [4.115, 5.01, 6.979], [3.887, 6.479, 0.382], [6.965, 2.522, 2.623], [6.476, 0.604, 10.74], [1.216, 4.989, 2.823], [9.795, 2.785, 0.413], [6.298, 10.684, 5.24], [2.817, 10.125, 4.909], [2.497, 2.919, 10.666], [1.085, 8.24, 9.401], [3.333, 10.386, 10.187], [9.87, 4.067, 5.005], [4.61, 8.668, 7.687]]}}, "structure_relaxed_by_dft": {"cubic_cell_side_angstrom": 10.738, "positions_angstrom": {"Hf": [[8.115, 1.886, 7.789], [1.663, 7.03, 5.727], [5.677, 9.231, 2.382], [0.522, 1.502, 8.447], [7.201, 5.99, 2.394], [10.565, 9.817, 6.577], [6.623, 7.621, 10.315]], "O": [[3.159, 8.456, 6.109], [9.986, 4.644, 3.099], [2.234, 6.736, 10.154], [9.478, 2.563, 9.091], [9.424, 4.702, 0.2], [7.621, 6.352, 6.286], [2.124, 5.637, 7.276], [3.371, 5.95, 2.46], [6.873, 9.409, 0.602], [8.083, 6.611, 9.134], [5.713, 4.542, 5.981], [1.267, 3.528, 9.191], [5.091, 0.116, 9.136], [8.036, 0.221, 9.368], [10.244, 9.203, 2.0], [2.807, 1.655, 4.113], [3.789, 4.392, 0.342], [9.75, 0.909, 7.106], [1.515, 0.551, 6.15], [0.585, 10.243, 8.477], [5.787, 7.263, 1.589], [10.318, 7.402, 10.375], [8.308, 3.574, 6.546], [2.537, 1.238, 1.059], [6.629, 4.297, 1.524], [4.079, 8.26, 3.441], [10.395, 2.159, 4.631], [4.374, 10.231, 1.176], [4.876, 2.089, 0.42], [4.412, 3.739, 8.604], [7.79, 2.192, 0.642], [1.39, 4.053, 4.522], [7.394, 10.734, 7.009], [6.622, 8.748, 8.574], [9.91, 10.365, 4.464], [4.711, 10.578, 3.901], [9.137, 8.947, 8.026], [7.081, 9.313, 3.826], [5.851, 6.439, 3.962], [1.632, 9.497, 0.185], [4.614, 8.199, 10.155], [4.697, 6.718, 7.693], [2.779, 1.389, 9.02], [6.33, 2.077, 6.143], [7.617, 3.921, 4.188], [2.033, 10.298, 3.029], [10.149, 5.567, 8.692], [0.975, 8.874, 5.075], [6.051, 8.734, 5.981], [10.51, 5.683, 6.116], [3.245, 2.853, 6.521], [0.849, 6.804, 3.754], [0.526, 7.852, 7.349], [6.27, 0.657, 2.112], [9.901, 1.322, 2.257], [9.079, 8.338, 5.655], [4.476, 0.099, 6.467], [8.142, 6.736, 0.782], [5.145, 2.734, 3.235], [2.891, 9.153, 8.627], [8.463, 7.0, 3.595], [5.649, 5.806, 10.17], [6.448, 2.338, 8.941], [1.116, 3.655, 1.241], [3.425, 6.07, 5.048], [7.907, 1.267, 4.116], [0.393, 1.344, 10.548], [0.438, 3.125, 6.827]], "Si": [[6.9, 3.568, 5.649], [7.802, 9.787, 8.273], [4.198, 6.669, 3.725], [9.512, 1.049, 3.849], [9.249, 6.186, 10.28]], "Ti": [[7.268, 7.626, 5.085], [0.71, 4.64, 7.851], [1.847, 2.345, 5.431]], "Zr": [[5.705, 3.804, 10.348], [0.76, 10.694, 1.569], [9.205, 6.912, 7.351], [4.069, 1.217, 2.463], [4.557, 1.726, 7.801], [10.1, 8.324, 3.699], [4.102, 5.006, 6.995], [3.878, 6.483, 0.388], [6.957, 2.524, 2.619], [6.48, 0.6, 10.735], [1.216, 4.976, 2.813], [9.795, 2.779, 0.41], [6.303, 10.693, 5.231], [2.821, 10.106, 4.9], [2.521, 2.92, 10.645], [1.085, 8.245, 9.385], [3.344, 10.366, 10.186], [9.86, 4.065, 5.009], [4.603, 8.666, 7.677]]}}, "run_times": ["melt and quench on the learned potential PET-MAD-S 1.6 (with VASP's single points, to correct its pressure), 6 runs (99 to 102 atoms): 5,117 to 10,328 s each on 4 vCPUs (AMD EPYC, Intel Xeon).", "r²SCAN+rVV10 relaxation in VASP, 6 runs (99 to 102 atoms): 273 to 1,176 s each on 16 vCPUs (AMD EPYC, Intel Xeon).", "r²SCAN response to a field in VASP, 4 runs (99 to 102 atoms): 862 to 2,152 s each on 16 vCPUs (AMD EPYC, Intel Xeon).", "r²SCAN+rVV10 force constants in VASP, 4 runs (99 to 102 atoms): 499 to 1,205 s each on 16 vCPUs (AMD EPYC, Intel Xeon).", "r²SCAN+rVV10 elastic constants in VASP, 6 runs (99 to 102 atoms): 1,080 to 3,634 s each on 16 vCPUs (AMD EPYC, Intel Xeon).", "HSE06 levels in VASP, 4 runs (99 to 102 atoms): 255 to 412 s each on 16 vCPUs (AMD EPYC).", "r²SCAN optical spectrum in VASP, 4 runs (99 to 102 atoms): 500 to 934 s each on 16 vCPUs (AMD EPYC, Intel Xeon)."]}